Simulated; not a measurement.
{"material": "amorphous Ta₇₀Bi₃₀ oxide", "family": "optical oxide films and glasses", "design": {"base": "Ta", "second": "Bi", "second_percent": 30, "third": null, "third_percent": 0, "fourth": null, "fourth_percent": 0}, "nominal_atomic_percent": {"Bi": 9.38, "O": 68.75, "Ta": 21.88}, "method": "One cell of this glass, which learned potentials quenched from the melt and DFT then relaxed. One cell's values scatter about the glass's. Springs kept the hot anions from pairing. So fast a quench leaves more disorder than a real glass has, and the composition may really crystallise or unmix. VASP then calculated the cells in r²SCAN+rVV10 at one k-point, without spin. A cell counts as relaxed if no force is over 0.15 eV/Å. A learned potential proposes how the ions follow a strain or a field, and directions in which it slides are pinned. That can leave one cell's modulus a fifth too high. The moduli are Voigt's averages, an upper bound. Neighbours are counted within 1.32 times the cation's usual distance to its three nearest anions, and their means are over the cations. The mean bond length averages each kind of bond's median. The formation energy is from the elements' crystals and molecules, whose runs had their own cutoff and k-meshes, with no correction. The electrons' responses are plain r²SCAN's. ε∞ and the Born charges are from our DFT code, by perturbation theory on a 3×3×3 mesh, and the ions' part of κ from its r²SCAN+rVV10 forces at one k-point. For the charges and the ions' part, our DFT code first relaxed each cell's atoms and volume again, in r²SCAN+rVV10. ε∞, the other values and any relaxed structure shown are of the cells as VASP had relaxed them. The spectrum is VASP's, of independent electrons on a 2×2×2 mesh, with the empty bands raised by HSE06's shift. Tauc's line is fitted where α is 30,000 to 200,000 per cm, and no gap is given where it ends well below the cells' lowest transitions. The index is at 633 nm, from our DFT code's ε∞, with that spectrum's dispersion.", "check_against_measurements": {"summary": "Against measurements on dense films and bulk glasses of oxides and oxynitrides, this method's mean error, and its root-mean-square error in a change, were: density 1% low and 5% (45 cases); Young's modulus 18% low and 21% (29 cases); index 1% high and 3% (34 cases); dielectric constant κ 3% low and 37% (76 cases); Tauc gap 13% low and 23% (31 cases, and 1 with no value). Over amorphous materials of all sorts, they were 1% high and 2% for 50 bond lengths, and 1% high and 13% for 53 coordination numbers. No formation energy or thermal conductivity was compared. Those cases had ε∞, the Born charges and the forces from VASP, so the index and κ with our DFT code's haven't been compared with measurements.", "properties": {"density": {"bar": "met", "least_change_taken_as_resolved": "12%"}, "Young's modulus": {"bar": "missed, with an error in a change of 21% (23% among films), against a bar of 11% and 64% for predicting no change", "least_change_taken_as_resolved": "26%"}, "refractive index": {"bar": "missed, with an error in a change of 4.1% among films, against a bar of 3.5% and 19% for predicting no change", "least_change_taken_as_resolved": "7%"}, "dielectric constant κ": {"bar": "missed, with an error in a change of 37% (45% among films), against a bar of 15% and 90% for predicting no change", "least_change_taken_as_resolved": "57%"}, "Tauc gap": {"bar": "missed, with an error in a change of 23%, against a bar of 9% and 39% for predicting no change", "least_change_taken_as_resolved": "26%"}, "mean bond length": {"bar": "missed, with an error in a change of 2.7% among films, against a bar of 2% and 22% for predicting no change", "least_change_taken_as_resolved": "4%"}, "mean coordination number": {"bar": "missed, with an error in a change of 13% (15% among films), against a bar of 10% and 69% for predicting no change", "least_change_taken_as_resolved": "17%"}}}, "atoms_in_the_cell": {"Bi": 10, "O": 70, "Ta": 22}, "density_g_per_cm3": 8.03, "youngs_modulus_gpa": 74.704, "mean_coordination": 5.75, "mean_bond_length_angstrom": 2.085, "formation_energy_ev_per_atom": -2.631, "static_dielectric_constant": 26.956, "refractive_index": 2.214, "tauc_gap_ev": 4.087, "bulk_modulus_gpa": 59.24, "shear_modulus_gpa": 28.959, "electronic_dielectric_constant": 4.663, "hse06_gap_between_levels_at_gamma_ev": 4.358, "failures": [], "structure_from_the_learned_potential": {"cubic_cell_side_angstrom": 11.505, "positions_angstrom": {"Bi": [[2.705, 4.877, 2.055], [4.905, 6.666, 4.345], [11.12, 10.621, 11.057], [8.055, 8.018, 10.624], [8.407, 10.312, 5.48], [0.169, 2.379, 3.626], [0.157, 9.919, 3.321], [2.456, 3.898, 6.058], [8.055, 10.173, 1.946], [7.609, 6.932, 6.774]], "O": [[4.156, 6.33, 10.267], [0.856, 9.561, 9.016], [9.012, 8.096, 5.36], [5.722, 8.1, 9.031], [10.481, 6.222, 11.268], [1.811, 2.452, 1.349], [2.947, 7.926, 8.31], [8.982, 1.008, 5.469], [10.326, 8.122, 2.654], [4.243, 1.6, 0.045], [6.358, 10.878, 3.201], [7.937, 3.497, 4.568], [5.58, 2.222, 2.459], [2.358, 11.219, 10.439], [8.658, 5.961, 1.954], [3.826, 1.445, 6.817], [0.833, 10.823, 5.363], [0.452, 0.461, 7.948], [0.928, 8.154, 4.255], [7.599, 9.988, 9.784], [4.548, 10.53, 8.852], [3.697, 11.216, 4.461], [8.211, 2.488, 9.978], [0.648, 8.248, 6.818], [1.232, 3.175, 7.644], [4.327, 8.757, 3.952], [10.418, 6.022, 4.247], [10.468, 1.296, 10.269], [2.807, 6.018, 4.137], [9.549, 10.517, 3.557], [1.057, 5.703, 6.084], [7.955, 3.152, 1.145], [0.2, 6.208, 8.802], [3.445, 8.812, 10.739], [6.097, 5.362, 8.554], [5.939, 1.853, 5.227], [6.244, 6.618, 0.466], [7.637, 8.332, 2.984], [9.206, 7.293, 8.991], [10.531, 2.909, 0.971], [6.57, 0.091, 7.473], [7.402, 6.144, 4.719], [10.63, 3.278, 5.181], [6.075, 3.829, 11.1], [6.192, 4.723, 2.469], [1.568, 4.867, 0.178], [0.758, 8.758, 0.608], [4.917, 4.304, 4.873], [1.457, 2.118, 10.306], [2.494, 10.474, 7.234], [8.221, 5.133, 10.596], [10.019, 10.19, 6.912], [10.005, 2.405, 7.684], [0.81, 6.306, 2.177], [7.362, 2.942, 7.2], [5.181, 9.137, 1.305], [5.257, 6.922, 6.522], [3.52, 6.859, 1.536], [1.759, 1.828, 5.034], [7.178, 0.895, 0.255], [8.796, 4.716, 8.222], [9.572, 0.174, 0.894], [7.049, 9.039, 6.975], [5.58, 2.663, 8.756], [9.692, 8.803, 0.219], [0.787, 0.036, 1.08], [3.382, 11.238, 1.811], [3.083, 5.527, 7.692], [11.024, 3.871, 9.869], [1.198, 4.184, 3.667]], "Ta": [[9.931, 5.565, 9.511], [2.644, 0.278, 5.795], [11.114, 7.442, 1.067], [4.677, 10.177, 2.862], [5.92, 2.204, 0.601], [9.052, 2.691, 6.019], [6.293, 9.879, 8.486], [7.186, 3.797, 9.124], [0.76, 6.333, 4.171], [6.177, 3.326, 3.966], [0.062, 2.146, 8.656], [7.342, 5.057, 0.987], [1.468, 6.796, 7.637], [0.329, 10.145, 7.193], [2.486, 0.773, 0.529], [5.745, 1.705, 7.117], [0.605, 3.331, 11.46], [2.819, 9.794, 9.268], [4.541, 7.567, 0.245], [8.757, 7.028, 3.737], [4.61, 6.519, 8.442], [9.099, 1.817, 0.094]]}}, "structure_relaxed_by_dft": {"cubic_cell_side_angstrom": 11.414, "positions_angstrom": {"Bi": [[2.974, 4.511, 2.163], [4.967, 6.617, 4.251], [10.989, 10.49, 10.971], [7.845, 7.866, 10.347], [8.262, 10.376, 5.435], [0.122, 2.331, 3.556], [0.082, 9.834, 3.159], [2.498, 3.813, 5.965], [7.883, 9.964, 1.917], [7.579, 6.928, 6.785]], "O": [[4.133, 6.196, 10.164], [0.801, 9.35, 8.922], [8.848, 8.132, 5.309], [5.595, 8.105, 9.028], [10.549, 6.132, 11.083], [1.756, 2.391, 1.474], [2.982, 7.87, 8.171], [9.127, 1.049, 5.458], [10.031, 8.183, 2.733], [4.153, 1.618, 0.078], [6.239, 10.783, 3.173], [8.035, 3.414, 4.458], [5.525, 2.285, 2.429], [2.14, 11.061, 10.393], [8.789, 6.028, 1.807], [3.774, 1.535, 6.699], [0.812, 10.759, 5.333], [0.446, 0.398, 7.97], [1.052, 8.082, 4.026], [7.494, 9.978, 9.772], [4.44, 10.527, 8.95], [3.677, 11.092, 4.437], [8.157, 2.497, 9.909], [0.654, 8.179, 6.616], [1.326, 3.091, 7.612], [4.206, 8.624, 3.925], [10.348, 6.052, 4.305], [10.408, 1.275, 10.239], [2.858, 5.862, 4.012], [9.313, 10.511, 3.501], [1.111, 5.625, 5.942], [7.901, 3.141, 1.147], [0.279, 6.098, 8.622], [3.235, 8.618, 10.705], [6.186, 5.455, 8.506], [6.013, 1.781, 5.13], [6.258, 6.6, 0.444], [7.344, 8.112, 3.001], [9.259, 7.261, 8.823], [10.454, 2.883, 1.029], [6.481, 0.183, 7.466], [7.404, 5.966, 4.778], [10.692, 3.361, 5.213], [6.059, 3.891, 11.023], [6.274, 4.779, 2.486], [1.738, 4.794, 0.402], [0.485, 8.773, 0.868], [4.969, 4.232, 4.895], [1.485, 2.112, 10.353], [2.487, 10.401, 7.22], [8.23, 5.152, 10.466], [9.884, 10.112, 6.873], [9.992, 2.402, 7.699], [0.503, 6.254, 2.102], [7.334, 2.971, 7.106], [5.083, 9.03, 1.257], [5.258, 6.904, 6.463], [3.592, 6.585, 1.564], [1.75, 1.807, 4.92], [7.075, 0.892, 0.232], [8.795, 4.687, 8.065], [9.414, 0.097, 0.888], [6.924, 9.046, 6.982], [5.527, 2.768, 8.656], [9.374, 8.62, 0.195], [0.675, 0.069, 1.127], [3.273, 11.101, 1.801], [3.119, 5.461, 7.56], [11.027, 3.838, 9.817], [1.21, 4.142, 3.489]], "Ta": [[9.959, 5.541, 9.35], [2.598, 0.257, 5.746], [10.719, 7.346, 1.109], [4.574, 10.051, 2.835], [5.853, 2.233, 0.563], [9.11, 2.744, 6.012], [6.184, 9.914, 8.483], [7.17, 3.818, 9.01], [0.789, 6.263, 4.006], [6.248, 3.308, 3.934], [0.143, 2.11, 8.653], [7.376, 5.06, 0.95], [1.506, 6.744, 7.446], [0.284, 10.037, 7.107], [2.39, 0.763, 0.534], [5.69, 1.781, 7.012], [0.618, 3.388, 0.046], [2.733, 9.666, 9.219], [4.456, 7.424, 0.233], [8.66, 6.983, 3.773], [4.584, 6.501, 8.335], [9.019, 1.771, 0.113]]}}, "run_times": ["r²SCAN response to a field in our DFT code, 8 runs (96 to 103 atoms): 42 to 52 s each on one H100.", "r²SCAN+rVV10 relaxation in our DFT code, 4 runs (96 to 103 atoms): 95 to 338 s each on 8 vCPUs (AMD EPYC, Intel Xeon).", "r²SCAN+rVV10 force constants in our DFT code, along moves proposed by the learned potential PET-MAD-S 1.6, 4 runs (96 to 103 atoms): 183 to 239 s each on 8 vCPUs (AMD EPYC)."]}